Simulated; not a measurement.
{"formula": "SrPdAg4", "space_group": "F-43m", "property": "plasma frequency and Fermi velocity", "method": {"name": "r²SCAN", "program": "The DFT code and BoltzTraP2 26.3.1", "known_error": "In our tests on 28 metals, its plasma frequencies missed the measured ones by 13% in the median and were mostly too high, most of all in the magnets Fe and FeSn, at 1.7 and 2.6 times the measured."}, "notes": ["BoltzTraP2 interpolated the bands from 413 irreducible k-points. The sums over the Fermi surface are at 300 K, without spin–orbit coupling. The plasma frequency is Drude's, unscreened. All electrons are taken to have one mean free path λ, which isn't calculated. Correlations that make electrons heavier are left out."], "values": {"plasma_frequency_eV": 4.85, "rms_fermi_velocity_1e5_m_per_s": 8.5, "resistivity_times_mean_free_path_1e-16_ohm_m2": 17.9}, "structure": {"cell": {"a": 7.842}, "sites": [["Sr", "4a", 0, 0, 0], ["Pd", "4c", 0.25, 0.25, 0.25], ["Ag", "16e", 0.6243, 0.6243, 0.6243]], "relaxed_in": "r²SCAN", "starting_structure": "a calculated one from the Alexandria database"}, "ground_state": {"method": "r²SCAN", "program": "dft", "energy_above_hull_meV_per_atom": 101, "magnetic_order": "none"}, "notes_on_the_results": {"notes": ["On their own k-mesh, these sums have 0.25 states per eV and atom at the Fermi level.", "The remaining notes are on the crystal's structure and ground state.", "The crystal lies 101 meV per atom above another structure of this formula, one built by analogy with a form of EuPdCu₄, in space group P-6m2."]}, "run_times": {"this_property": ["r²SCAN single point with band energies, 3 runs (6 atoms, 7×7×7 k-mesh): from 14 s (bands at 72 k-points) to 21 s (bands at 165 k-points) on 4 vCPUs, summing to 56 s.", "r²SCAN single point with band energies, 4 runs (6 atoms, 7×7×7 k-mesh): from 9 s to 21 s (both of those: bands at 320 k-points) on 16 vCPUs, summing to 60 s.", "BoltzTraP2, band interpolation and Boltzmann transport, 4 runs (6 atoms, 4 bands): from 7 s (165 irreducible k-points) to 15 s (413 irreducible k-points) on 4 vCPUs (AMD EPYC), summing to 40 s.", "Together these used 22 vCPU-minutes."]}}